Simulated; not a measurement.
{"formula": "Ag6MgF8", "space_group": "R-3", "property": "infrared spectrum", "method": {"name": "r²SCAN, from the harmonic vibrations at Γ and the Born charges", "program": "dft", "known_error": "In our tests of r²SCAN on 200 measured infrared and Raman lines of 41 crystals, half of the frequencies were within 1.6% and nine in ten within 7%, soft ones worst, but no intensity was compared with a measurement."}, "notes": ["By symmetry, the optical modes are 7Ag + 7Eg, seen in Raman spectra alone; and 7Au + 7Eu, seen in infrared spectra alone.", "Only a few kinds of bond are examined in naming a mode's motion, so it may also stretch others.", "The lines are at their harmonic, transverse frequencies. Stability away from Γ wasn't calculated. Intensities are areas, averaged over directions and for a mole of the formula as it's written. A relative one has the largest as 100, and is null where symmetry forbids the line. Brackets give the direction of the field that is absorbed. Only the main shares of the kinetic energy are given.", "The remaining notes are on the crystal's structure and ground state.", "r²SCAN puts Cu's and Ag's filled d levels too high, so such a compound's gap is typically 1 to 2 eV too narrow, and can close."], "values": {"infrared_active_lines": 14, "strongest_line_cm-1": 435, "its_intensity_km_per_mol": 671, "total_intensity_km_per_mol": 2978, "highest_polar_longitudinal_frequency_cm-1": 472, "lines": [{"frequency_cm-1": 40, "symmetry": "Ag", "relative_intensity": null, "raman_active": true, "kinetic_energy": "Ag 87%"}, {"frequency_cm-1": 50, "symmetry": "Eg", "relative_intensity": null, "raman_active": true, "kinetic_energy": "Ag 95%"}, {"frequency_cm-1": 57, "symmetry": "Eu (⊥ c)", "relative_intensity": 8, "raman_active": false, "kinetic_energy": "Ag 91%"}, {"frequency_cm-1": 69, "symmetry": "Eg", "relative_intensity": null, "raman_active": true, "kinetic_energy": "Ag 90%"}, {"frequency_cm-1": 70, "symmetry": "Ag", "relative_intensity": null, "raman_active": true, "kinetic_energy": "Ag 86%"}, {"frequency_cm-1": 77, "symmetry": "Eu (⊥ c)", "relative_intensity": 2, "raman_active": false, "kinetic_energy": "Ag 89%"}, {"frequency_cm-1": 85, "symmetry": "Au (∥ c)", "relative_intensity": 10, "raman_active": false, "kinetic_energy": "Ag 85%"}, {"frequency_cm-1": 88, "symmetry": "Au (∥ c)", "relative_intensity": 1, "raman_active": false, "kinetic_energy": "Ag 84%, F 16%"}, {"frequency_cm-1": 110, "symmetry": "Ag", "relative_intensity": null, "raman_active": true, "kinetic_energy": "Ag 50%, F 50%"}, {"frequency_cm-1": 121, "symmetry": "Eg", "relative_intensity": null, "raman_active": true, "kinetic_energy": "Ag 88%"}, {"frequency_cm-1": 134, "symmetry": "Au (∥ c)", "relative_intensity": 39, "raman_active": false, "kinetic_energy": "F 68%, Ag 25%", "motion": "shifts MgF₆ groups"}, {"frequency_cm-1": 141, "symmetry": "Ag", "relative_intensity": null, "raman_active": true, "kinetic_energy": "Ag 59%, F 41%"}, {"frequency_cm-1": 147, "symmetry": "Eu (⊥ c)", "relative_intensity": 62, "raman_active": false, "kinetic_energy": "F 85%", "motion": "bends MgF₆ groups"}, {"frequency_cm-1": 153, "symmetry": "Eg", "relative_intensity": null, "raman_active": true, "kinetic_energy": "F 87%", "motion": "turns MgF₆ groups"}, {"frequency_cm-1": 169, "symmetry": "Au (∥ c)", "relative_intensity": 18, "raman_active": false, "kinetic_energy": "F 81%, Ag 18%"}, {"frequency_cm-1": 197, "symmetry": "Eu (⊥ c)", "relative_intensity": 35, "raman_active": false, "kinetic_energy": "F 75%, Ag 17%"}, {"frequency_cm-1": 200, "symmetry": "Ag", "relative_intensity": null, "raman_active": true, "kinetic_energy": "F 85%"}, {"frequency_cm-1": 209, "symmetry": "Eg", "relative_intensity": null, "raman_active": true, "kinetic_energy": "F 91%"}, {"frequency_cm-1": 223, "symmetry": "Au (∥ c)", "relative_intensity": 6, "raman_active": false, "kinetic_energy": "F 90%", "motion": "bends MgF₆ groups"}, {"frequency_cm-1": 223, "symmetry": "Eu (⊥ c)", "relative_intensity": 73, "raman_active": false, "kinetic_energy": "F 87%"}, {"frequency_cm-1": 244, "symmetry": "Ag", "relative_intensity": null, "raman_active": true, "kinetic_energy": "F 97%", "motion": "bends MgF₆ groups"}, {"frequency_cm-1": 273, "symmetry": "Au (∥ c)", "relative_intensity": 9, "raman_active": false, "kinetic_energy": "F 69%, Mg 31%", "motion": "bends MgF₆ groups"}, {"frequency_cm-1": 283, "symmetry": "Eg", "relative_intensity": null, "raman_active": true, "kinetic_energy": "F 97%", "motion": "bends MgF₆ groups"}, {"frequency_cm-1": 307, "symmetry": "Eu (⊥ c)", "relative_intensity": 27, "raman_active": false, "kinetic_energy": "F 73%, Mg 25%", "motion": "bends MgF₆ groups"}, {"frequency_cm-1": 318, "symmetry": "Eg", "relative_intensity": null, "raman_active": true, "kinetic_energy": "F 98%", "motion": "stretches Mg–F antisymmetrically"}, {"frequency_cm-1": 418, "symmetry": "Ag", "relative_intensity": null, "raman_active": true, "kinetic_energy": "F 100%", "motion": "stretches Mg–F symmetrically"}, {"frequency_cm-1": 424, "symmetry": "Au (∥ c)", "relative_intensity": 53, "raman_active": false, "kinetic_energy": "Mg 55%, F 44%", "motion": "stretches Mg–F antisymmetrically"}, {"frequency_cm-1": 435, "symmetry": "Eu (⊥ c)", "relative_intensity": 100, "raman_active": false, "kinetic_energy": "Mg 55%, F 45%", "motion": "stretches Mg–F antisymmetrically"}]}, "structure": {"cell": {"a": 7.069, "c": 14.085}, "sites": [["Ag", "18f", 0.0004, 0.4228, 0.9063], ["Mg", "3a", 0, 0, 0], ["F", "6c", 0, 0, 0.3508], ["F", "18f", 0.0296, 0.7875, 0.9191]], "relaxed_in": "r²SCAN", "starting_structure": "a calculated one from the Alexandria database"}, "ground_state": {"method": "r²SCAN", "program": "dft", "energy_above_hull_meV_per_atom": 24, "magnetic_order": "none"}, "notes_on_the_results": {"notes": ["The Born charges, as means over directions and each element's atoms, are 1.36 for Ag, 2.20 for Mg and −1.29 for F."]}, "run_times": {"this_property": ["r²SCAN DFPT Γ-point phonons, permittivity and Born charges with their ground state (15 atoms, 5×5×5 k-mesh, further k-points of its own for the field's response): 63 s on 16 vCPUs (AMD EPYC)."]}}